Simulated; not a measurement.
{"formula": "NiAuSe2", "space_group": "R-3m", "property": "Mössbauer parameters", "of": {"nucleus": "197Au"}, "method": {"name": "r²SCAN", "program": "dft", "known_error": "Those of linear gold(I) were 11 to 38% too small, and those of square-planar gold(III) up to 1.9 mm/s off, most of all where the measured one is near zero. These runs use the DFT code's usual PAW data, as the ground state did."}, "notes": ["The hyperfine field rests on the calculated magnetic order, leaves out its orbital and dipolar parts, which can be as large, and isn't given as a value. It has hardly been tested at this nucleus, and may be several times off.", "Spin–orbit coupling is left out, which can move the gradients at and beside Au. In our tests it moved some heavy elements' by next to nothing, and Bi's in Bi₂Se₃ by over half.", "The gradients are those of the magnetic state, whose order, uneven filling of the orbitals or slight distortion can give a site a gradient or an asymmetry that the structure's symmetry forbids.", "The remaining notes are on the crystal's structure and ground state.", "Without a U, r²SCAN can turn an insulating sulfide or selenide with moments into a metal, as r²SCAN did GaV₄S₈ in our tests, though most such metals had no gap in HSE06 either.", "r²SCAN can give a metal moments that are too large, or that the real one lacks, and can choose the wrong order."], "caution": "The crystal's structure or ground state is in some doubt; see the notes after the results.", "values": {"sites": {"Au": {"isomer_shift_mm_per_s": null, "quadrupole_splitting_mm_per_s": -4.19, "Vzz_1e21_V_per_m2": -39.5, "asymmetry": 0, "Vzz_axis": "along c (towards a neighbouring Se)", "contact_hyperfine_field_T": null}}}, "structure": {"cell": {"a": 3.58, "c": 22.126}, "sites": [["Ni", "3a", 0, 0, 0], ["Au", "3b", 0, 0, 0.5], ["Se", "6c", 0, 0, 0.3906]], "relaxed_in": "r²SCAN", "starting_structure": "a calculated one from the Alexandria database"}, "ground_state": {"method": "r²SCAN", "program": "dft", "energy_above_hull_meV_per_atom": 24, "magnetic_order": "antiferromagnetic"}, "notes_on_the_results": {"notes": ["The parameters are for atoms at rest. Velocities are for the γ ray of 77.3 keV. The splitting has the sign of eQVzz, for the ground level's tabulated quadrupole moment Q of +547 mb (Stone, IAEA, INDC(NDS)-0833, 2021).", "At Au the isomer shift comes out as +2.19 mm/s.", "At Au the calculation gives a contact hyperfine field of zero.", "By Löwdin's projections in the DFT code, Au's d orbitals hold 9.69 electrons, and dxy + dx²−y² − (dxz + dyz)/2 − dz² is +0.23, with z along the axis of Vzz. These counts move charge from anions to cations, so they compare only between sites with like neighbours, and to about 0.03 electron. A positive imbalance makes Vzz more positive, but uneven p orbitals, which aren't counted, often outweigh it.", "The isomer shift is against a source in Pt, from the density at the nucleus by a straight line that is fitted to the measured shifts of 12 sites. It misses those by nearly a fifth of their range, so the shift isn't given as a value.", "The remaining notes are on the crystal's structure and ground state.", "The Ni ions lie on a symmetry axis and, by a rough count from the net moment, may have their d level partly filled, and no run started from a Jahn–Teller distortion that alternates from ion to ion. So r²SCAN could have missed a gap that needs such a distortion, or an order of the orbitals or charges."]}, "run_times": {"this_property": ["r²SCAN single point with electric field gradients (8 atoms, 2,738 k-points, spin-polarised): 1.7 min on 16 vCPUs (Intel Xeon).", "r²SCAN single point with electric field gradients on a coarser k-mesh as a check (8 atoms, 1,568 k-points, spin-polarised): 85 s on 16 vCPUs (Intel Xeon).", "r²SCAN single point (8 atoms, 1,568 k-points, spin-polarised): 66 s on 16 vCPUs (AMD EPYC).", "Together these used 67 vCPU-minutes."]}}